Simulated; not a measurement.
{"formula": "Ba3BiRuIrO9", "space_group": "Cc", "property": "surface energy and band edges", "of": {"face": "(0 0 1)", "terminations": ["half a plane of Bi, with O at 1.01 Å beneath it as cut", "half a plane of Bi, with O at 1.20 Å beneath it as cut"], "pattern": "1 of 2 that end so"}, "method": {"name": "r²SCAN on a slab", "program": "dft"}, "notes": ["The cut leaves half of one plane on each side, and a face that ends in a whole plane can have very different values.", "The slab's two sides differ, so its energy and stress are their means, and any pair of numbers is in the order of the terminations.", "The slab is bare and stoichiometric. A learned potential (PET-OMat) chose its cut and starting positions, from which r²SCAN relaxed it, with its middle held.", "The values leave out spin–orbit coupling.", "The remaining notes are on the crystal's structure and ground state.", "The magnetic orders were compared without spin–orbit coupling, which is strong on Ru, and can change which is lowest.", "r²SCAN can choose the wrong magnetic order, or give one to a crystal that really has none."], "caution": "Some of these results are doubtful; see the notes after them.", "structure": {"cell": {"a": 5.957, "b": 10.276, "c": 14.764, "beta": 91.84}, "sites": [["Ba", "4a", 0, 0.0054, 0], ["Ba", "4a", 0.0025, 0.3323, 0.3447], ["Ba", "4a", 0.4892, 0.1651, 0.1525], ["Bi", "4a", 0.4943, 0.4992, 0.2481], ["Ru", "4a", 0.0117, 0.3349, 0.9165], ["Ir", "4a", 0.4823, 0.1657, 0.5851], ["O", "4a", 0.0329, 0.1764, 0.8482], ["O", "4a", 0.1915, 0.4062, 0.1798], ["O", "4a", 0.2254, 0.0921, 0.6513], ["O", "4a", 0.2325, 0.2607, 0.0105], ["O", "4a", 0.2635, 0.2401, 0.4894], ["O", "4a", 0.2613, 0.4087, 0.8544], ["O", "4a", 0.3032, 0.0908, 0.3295], ["O", "4a", 0.4608, 0.3273, 0.6594], ["O", "4a", 0.4993, 0.0081, 0.4999]], "relaxed_in": "r²SCAN", "starting_structure": "a calculated one from the Materials Project", "slab": {"atoms": 120, "thickness_A": 29.5, "surface_cell": {"a": 5.94, "b": 10.31, "gamma": 89.8}}}, "values": {"mean_surface_energy_J_per_m2": null, "ionisation_energy_eV": null, "electron_affinity_eV": null}, "ground_state": {"method": "r²SCAN", "program": "dft", "energy_above_hull_meV_per_atom": 11, "magnetic_order": "antiferromagnetic"}, "notes_on_the_results": {"notes": ["More than 3.5 Å below the face, neighbouring atoms move 0.5 Å against each other as the slab relaxes, so it may no longer be a piece of this crystal. So its figures are unreliable, and none is given as a value.", "The cut breaks 16.3 Ba–O (2.82 to 3.34 Å) and 9.8 Bi–O (2.22 to 2.36 Å) bonds per nm², besides 3.3 Ba–O (3.43 Å) contacts, for the two new faces together.", "The remaining notes are on the crystal's structure and ground state.", "The ground state's band edges weren't searched for again with spin–orbit coupling, so its gap with that may be too wide.", "Without a U, the gap in r²SCAN of a compound with moments on an open d shell can be several times too narrow."], "on_the_method": {"known_error": "None applies, since it gives no value."}}, "run_times": {"this_property": ["The learned potential PET-OMat, first guess at the structure, which DFT may not use (60 atoms): 14 s on 4 vCPUs (Intel Xeon).", "The learned potential PET-OMat, screening and relaxations of candidate slabs, 5 runs: from 16 s (at most 96 atoms) to 11 min (at most 200 atoms, 11 faces) on 16 vCPUs, summing to 19 min.", "r²SCAN relaxation in a fixed cell, 10 runs (spin-polarised, cell with vacuum): from 2.5 min (60 atoms, 12 k-points, 9 steps) to 18 min (180 atoms, 4 k-points, 10 steps) on 16 vCPUs, summing to 79 min.", "r²SCAN relaxation in a fixed cell, 6 runs (spin-polarised, cell with vacuum): from 7.7 min (120 atoms, 12 k-points, 7 steps) to 35 min (120 atoms, 28 k-points, 10 steps) on 32 vCPUs, summing to 1.7 h.", "r²SCAN single point, 20 runs (spin-polarised): from 51 s (60 atoms, 8 k-points, cell with vacuum) to 31 min (240 atoms, 6 k-points, cell with vacuum) on 16 vCPUs, summing to 2.6 h.", "r²SCAN single point, 10 runs (spin-polarised): from 10 min (60 atoms, 300 k-points) to 57 min (180 atoms, 20 k-points, cell with vacuum) on 32 vCPUs (Intel Xeon), summing to 5.6 h.", "r²SCAN single point with band energies, 5 runs (spin-polarised, cell with vacuum): from 12 min to 29 min (both of those: 120 atoms, 60 k-points, bands at 22 k-points) on 32 vCPUs, summing to 1.7 h.", "r²SCAN single point with band energies, 3 runs (spin-polarised): from 30 s (60 atoms, 12 k-points, bands at 1 k-point) to 23 min (180 atoms, 6 k-points, bands at 14 k-points, cell with vacuum) on 16 vCPUs, summing to 24 min.", "HSE06 single point with band energies (60 atoms, 6 k-points, bands at 4 k-points, spin-polarised): 4.9 min on 32 vCPUs (Intel Xeon).", "HSE06 single point, 2 runs (spin-polarised, cell with vacuum): 9.9 min (60 atoms, 8 k-points) and 35 min (120 atoms, 4 k-points) on 16 vCPUs (AMD EPYC).", "HSE06 single point (120 atoms, 4 k-points, spin-polarised, cell with vacuum): 31 min on 32 vCPUs (Intel Xeon).", "Together these used 395 vCPU-hours.", "These runs were for 6 cuts of its faces together."]}}